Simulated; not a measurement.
{"formula": "Y8C3OSe4", "space_group": "R-3m", "property": "phonon-limited electrical resistivity", "method": {"name": "Harmonic phonons and their coupling to the electrons by linear response in r²SCAN, without spin–orbit coupling, and then the Boltzmann equation, whose result our own script scales to the converged plasma energy", "program": "dft", "known_error": "In our tests it gave 0.35 to 1.6 times the measured resistivities of 37 compounds, and typically 0.85 times."}, "notes": ["The mesh of phonons stands for a supercell 13 Å wide. The electrons' smearing of 0.4 eV, with which the phonons were calculated, can hide a weak charge-density wave. For the sums over the Fermi surface, the phonons and their coupling were interpolated onto a much denser mesh.", "The resistivity that is given without an axis is the inverse of the conductivity's mean over directions, the mean free path is a mean too, and the plasma energy a root mean square.", "The wire is a square one along the best of three directions at right angles, whose walls scatter every electron diffusely. Wires in other directions may differ: in our two tests on cubic metals, they gave up to 7% more in NiAl, and about twice as much in ReO₃.", "In our tests on 20 superconductors, λ in r²SCAN was typically 1.5 times the value inferred from experiment."], "caution": "Some of these results are doubtful; see the notes after them.", "structure": {"cell": {"a": 7.481, "c": 19.541}, "sites": [["Y", "6c", 0, 0, 0.2354], ["Y", "18h", 0.1632, 0.8368, 0.0988], ["C", "9d", 0.5, 0, 0.5], ["O", "3b", 0, 0, 0.5], ["Se", "3a", 0, 0, 0], ["Se", "9e", 0.5, 0, 0]], "relaxed_in": "r²SCAN", "starting_structure": "a calculated one from the Alexandria database"}, "values": {"resistivity_300K_microohm_cm": 35, "resistivity_by_axis_300K_microohm_cm": {"a": 32, "c": 44}, "resistivity_rise_300K_percent_per_K": 0.4, "resistivity_77K_microohm_cm": 3.9, "resistivity_of_8nm_wire_along_best_of_three_axes_300K_microohm_cm": 61, "current_weighted_mean_free_path_300K_nm": 7.4, "drude_lifetime_300K_fs": 12, "electronic_thermal_conductivity_by_wiedemann_franz_300K_W_per_m_K": 21, "plasma_energy_eV": 3.4, "plasma_energy_by_axis_eV": {"a": 3.6, "c": 2.9}, "root_mean_square_fermi_speed_1e6_m_per_s": 0.58, "states_of_both_spins_at_fermi_level_per_eV_per_atom": 0.26, "electron_phonon_coupling_lambda": 0.32, "transport_electron_phonon_coupling": 0.39, "phonon_energy_below_which_half_of_the_transport_coupling_lies_meV": 22, "phonon_energy_below_which_half_of_the_resistivity_at_77K_lies_meV": 17}, "ground_state": {"method": "r²SCAN", "program": "dft", "energy_above_hull_meV_per_atom": 23, "magnetic_order": "none"}, "notes_on_the_results": {"notes": ["In μΩ cm, the resistivity is 1207 times the transport coupling, λ_tr, over the square of the plasma energy in eV, times 0.89 for how fully 300 K excites the phonons, and times 0.99 for the rest: the current favours the states that scatter least, and the bands change within kT of the Fermi level. The rise with temperature and the value at 77 K are by Ziman's formula, which at 77 K lay 10 to 80% above the full Boltzmann equation in our tests.", "The mean free path isn't scaled to the converged plasma energy, and its convergence with the mesh for the Fermi surface wasn't checked. With an eighth of the points on the mesh for the Fermi surface, the resistivity comes out within 1%, and the wire's differs by under 1%. The full mesh's density of states is within 3% of the converged one. The phonons' own mesh wasn't refined. The phonons were calculated directly at none of the wavevectors that would double the primitive cell, so an instability there could be missed."]}, "run_times": {"this_property": ["r²SCAN single point (16 atoms, 3×3×3 k-mesh): 11 s on 4 vCPUs (Intel Xeon).", "r²SCAN single point (16 atoms, 7×7×7 k-mesh): 21 s on 16 vCPUs (Intel Xeon).", "r²SCAN relaxation (16 atoms, 5×5×5 k-mesh, 3 steps): 10 s on 16 vCPUs (Intel Xeon).", "r²SCAN DFPT electron–phonon coupling with its ground state, Boltzmann resistivity and Eliashberg equations (16 atoms, 243 k-points, 9-point q-mesh, 4,608-point fine k- and q-mesh): 1.9 h on 60 vCPUs (AMD EPYC).", "Together these used 114 vCPU-hours."]}}